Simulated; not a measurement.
{"material": "amorphous SiO₂/largely crystalline HfO₂ with an oxide layer of 75% Ba and 25% Ag", "family": "dipole layers between amorphous silica and largely crystalline hafnia", "design": {"dopant": "Ba", "codopant": "Ag", "share": 25}, "added_cations_1e14_per_cm2": {"Ag": 1.81, "Ba": 5.44}, "method": "Learned potentials made this structure. NEP89 quenched the two films, and PET-MAD relaxed them, and then, with every mass set to 25 u, melted the middle of the stack at 5000 K, held it at 3200 K for 4.5 ps, cooled it to 1400 K in 9 ps and then to 100 K, and relaxed it. r²SCAN at 500 eV (PAW, Γ point, dipole correction) then relaxed it for up to 12 steps, towards 0.12 eV/Å. Atoms tagged 0 stayed where the potentials put them, and those tagged 2 moved as one body. The undoped stacks' and crystalline oxides' values were calculated beforehand in the DFT code, with the same PAW files. A threshold shift is the vacuum step of a blank, which is the same stack with a layer of HfO₂, less this stack's.", "check_against_measurements": "This method missed its check: for six elements, differences between mean shifts were 0.32 V off, where 0.25 was allowed and predicting no change gives 0.44. That supports a large change's direction, and not its size. The other quantities are unchecked. No measured shift was compared for Ag. No measured shift was compared for Ba.", "limits": "There is no silicon channel, gate metal or fixed charge, and the layer was put at the interface by hand. The potentials have no explicit long-range electrostatics. PET-MAD's energies favour large dipoles more than r²SCAN's do, so it probably exaggerates differences between layers. The slab's free faces can set its gap. The melt's height is fixed by an assumed volume for each oxide, which the added thickness mostly repeats.", "note": "This is one small glass. Its step scatters from glass to glass by 0.6 to 1.2 V, depending on the layer, so only the mean of many is a prediction. A state's shares are as the DFT code divides it among the atoms, and another division would give other shares.", "zero_of_the_shifts": "The blank only adds HfO₂ to HfO₂, which should shift nothing, yet its vacuum step lies 0.26 ± 0.05 V from that of the stack with no layer, for an unknown cause. So the zero of these shifts is unsure by about that much, and those from the blank were mostly more negative than the measured ones.", "threshold_shift_of_all_cells_V": {"mean": -1.365, "standard_error": 0.095, "cells": 126, "mean_from_the_stack_with_no_layer": -1.102}, "r2SCAN": {"vacuum_step_hafnia_less_silica_eV": 1.879, "slab_gap_eV": 0.708, "highest_filled_state_shares": {"Si": 0.0, "O": 0.64, "Hf": 0.04, "Ba": 0.0, "Ag": 0.32}, "lowest_empty_state_shares": {"Si": 0.05, "O": 0.42, "Hf": 0.0, "Ba": 0.01, "Ag": 0.52}, "threshold_shift_V": -3.9, "largest_force_left_eV_per_angstrom": 0.091, "dopants": {"Ag": {"effective_coordination_number": 3.84, "oxygen_bond_angstrom": 2.406, "share_of_its_oxygens_on_Si": 0.33, "share_of_its_oxygens_on_Hf": 0.67}, "Ba": {"effective_coordination_number": 5.39, "oxygen_bond_angstrom": 2.731, "share_of_its_oxygens_on_Si": 0.52, "share_of_its_oxygens_on_Hf": 0.67}}, "Si_O_Si_bridges": 41, "oxygens_on_one_Si": 14, "O_O_bonds": 0}, "structure_from_the_learned_potentials": {"cell_angstrom": [10.5, 10.5, 29.0], "elements": "Si O O Si O O Si O O O O O O O O O O O Si Si O Si O O O O Si Si O O Si O O Si Si O Si O Si Si O O O O Si Si O O O O O O O Si Si O O O Si Si Si O O Si O O O Si O O O Si O Hf Hf O Hf O O O Hf O O Hf O O O O O O Hf Hf Hf O O O O Hf O Hf Hf O O Hf Hf O O Hf O Hf Hf O Hf O Hf O Hf O O O O O Hf O O Hf O O O Hf O O O O O O O O O O O Hf O Hf O Ba O Ba Ag O Ba Ba O Ba Ag Ba O O O", "tags": "110110010111001001101111011001000100010100000111100100100011011010001010111222122112212221121211222211121221122221121111221122121121211221221112111111111111111", "positions_angstrom": [[3.273, 9.403, 11.071], [3.197, 6.446, 9.941], [6.627, 9.704, 5.412], [8.693, 9.667, 11.213], [7.732, 6.497, 12.046], [6.718, 4.893, 7.606], [4.509, 2.993, 8.319], [5.886, 2.925, 9.174], [7.6, 8.615, 7.703], [10.08, 1.382, 13.197], [3.599, 9.085, 17.726], [6.518, 6.944, 9.546], [5.556, 5.339, 5.268], [1.045, 4.351, 5.929], [4.299, 9.791, 9.846], [8.348, 3.036, 8.269], [1.243, 9.675, 5.543], [7.527, 4.673, 10.193], [3.906, 6.479, 11.429], [0.204, 8.68, 6.319], [3.098, 5.591, 12.552], [9.064, 1.944, 12.072], [3.283, 0.093, 12.107], [1.904, 8.985, 10.226], [4.457, 6.346, 7.388], [8.127, 0.611, 11.651], [3.857, 5.053, 13.953], [7.862, 9.688, 6.488], [9.864, 2.401, 6.232], [3.873, 8.043, 11.783], [4.021, 10.445, 8.428], [7.293, 3.114, 5.82], [2.915, 6.08, 5.295], [0.803, 2.307, 9.792], [3.371, 5.82, 8.451], [4.822, 3.277, 6.739], [7.117, 3.914, 8.849], [7.537, 9.051, 10.291], [1.555, 5.878, 6.185], [6.81, 6.001, 10.834], [3.652, 4.265, 8.868], [3.831, 10.454, 5.308], [1.917, 5.953, 7.766], [3.85, 1.557, 8.518], [6.113, 4.17, 6.267], [8.869, 7.232, 13.015], [5.334, 5.723, 11.425], [10.184, 6.321, 12.963], [1.768, 3.048, 10.806], [1.891, 1.73, 6.161], [5.171, 9.845, 7.447], [9.041, 8.749, 12.481], [8.015, 0.734, 6.977], [0.844, 2.901, 6.665], [0.867, 3.937, 19.11], [9.223, 9.119, 5.81], [2.683, 10.059, 7.593], [0.941, 3.118, 8.279], [0.745, 9.715, 9.331], [7.775, 7.92, 9.147], [2.395, 0.167, 6.106], [4.107, 5.883, 17.717], [4.938, 3.841, 13.815], [8.362, 2.306, 6.798], [1.082, 0.802, 9.241], [4.749, 7.971, 5.389], [0.517, 7.113, 5.927], [4.431, 6.442, 5.774], [9.117, 7.026, 9.281], [0.293, 8.938, 7.926], [9.838, 2.386, 10.625], [5.069, 9.499, 5.848], [5.986, 3.846, 16.54], [1.612, 9.461, 16.737], [9.709, 1.194, 15.522], [3.63, 9.238, 21.912], [4.748, 7.49, 22.201], [6.113, 0.487, 23.673], [1.357, 2.442, 18.69], [3.629, 5.743, 21.913], [4.746, 0.489, 22.198], [8.742, 6.569, 17.005], [1.304, 9.813, 18.734], [7.411, 9.232, 23.302], [3.63, 2.241, 21.911], [7.916, 9.189, 18.179], [8.881, 5.736, 21.913], [6.157, 2.233, 21.715], [8.556, 0.483, 23.724], [4.604, 1.401, 15.174], [8.942, 5.759, 18.737], [2.163, 9.237, 23.306], [4.248, 7.386, 16.437], [3.306, 3.991, 23.725], [6.04, 8.264, 16.329], [4.685, 3.953, 19.988], [8.555, 3.981, 23.723], [4.745, 3.992, 22.199], [8.56, 7.485, 23.73], [7.408, 2.232, 23.299], [4.277, 3.101, 15.926], [2.096, 7.266, 19.5], [1.15, 0.507, 15.582], [2.16, 2.239, 23.301], [8.078, 8.444, 16.234], [0.864, 3.989, 23.675], [8.882, 9.232, 21.912], [2.948, 9.062, 19.703], [8.32, 7.277, 14.516], [10.0, 7.484, 22.204], [9.996, 3.984, 22.2], [0.911, 9.228, 21.722], [7.411, 5.733, 23.302], [9.602, 0.436, 20.098], [3.496, 5.934, 19.614], [3.312, 7.491, 23.732], [9.761, 9.279, 18.959], [6.959, 5.701, 19.104], [9.388, 1.135, 17.526], [10.243, 8.788, 16.914], [6.159, 9.231, 21.718], [6.118, 7.485, 23.675], [8.876, 2.105, 19.119], [2.355, 7.854, 15.8], [6.114, 3.987, 23.673], [2.16, 5.74, 23.305], [9.608, 3.101, 15.355], [0.907, 2.233, 21.717], [6.902, 2.03, 19.064], [3.211, 2.388, 19.607], [6.158, 5.734, 21.717], [8.334, 3.859, 18.116], [0.908, 5.733, 21.719], [9.991, 3.82, 20.024], [9.63, 7.474, 19.85], [3.306, 0.49, 23.723], [8.88, 2.232, 21.909], [0.43, 5.06, 18.053], [0.869, 7.484, 23.68], [0.865, 0.489, 23.674], [9.958, 9.731, 10.282], [6.295, 3.909, 18.522], [4.537, 7.638, 20.095], [9.996, 0.483, 22.2], [7.953, 2.956, 12.604], [2.008, 1.9, 13.279], [2.768, 4.262, 14.935], [0.523, 5.811, 15.601], [6.873, 7.955, 19.832], [8.205, 10.286, 15.386], [5.771, 1.394, 12.831], [0.423, 5.469, 10.778], [3.864, 0.493, 19.987], [5.772, 0.214, 17.525], [9.303, 5.697, 7.572], [7.634, 4.556, 14.694], [4.5, 6.299, 14.739], [2.228, 4.322, 19.918], [4.098, 2.483, 17.845]]}, "structure_after_r2SCAN": {"cell_angstrom": [10.5, 10.5, 29.0], "elements": "Si O O Si O O Si O O O O O O O O O O O Si Si O Si O O O O Si Si O O Si O O Si Si O Si O Si Si O O O O Si Si O O O O O O O Si Si O O O Si Si Si O O Si O O O Si O O O Si O Hf Hf O Hf O O O Hf O O Hf O O O O O O Hf Hf Hf O O O O Hf O Hf Hf O O Hf Hf O O Hf O Hf Hf O Hf O Hf O Hf O O O O O Hf O O Hf O O O Hf O O O O O O O O O O O Hf O Hf O Ba O Ba Ag O Ba Ba O Ba Ag Ba O O O", "tags": "110110010111001001101111011001000100010100000111100100100011011010001010111222122112212221121211222211121221122221121111221122121121211221221112111111111111111", "positions_angstrom": [[3.204, 9.429, 11.093], [3.16, 6.52, 9.876], [6.627, 9.704, 5.412], [8.546, 9.84, 11.086], [7.564, 6.671, 11.945], [6.718, 4.893, 7.606], [4.509, 2.993, 8.319], [5.896, 2.918, 9.139], [7.6, 8.615, 7.703], [9.95, 1.564, 13.07], [3.172, 9.415, 17.518], [6.389, 6.991, 9.489], [5.556, 5.339, 5.268], [1.045, 4.351, 5.929], [4.205, 9.751, 9.828], [8.348, 3.036, 8.269], [1.243, 9.675, 5.543], [7.469, 4.749, 10.158], [3.804, 6.509, 11.384], [0.204, 8.68, 6.319], [2.873, 5.648, 12.406], [8.927, 2.128, 11.958], [3.26, 0.107, 12.124], [1.775, 9.041, 10.3], [4.457, 6.346, 7.388], [8.025, 0.8, 11.467], [3.552, 5.224, 13.888], [7.862, 9.688, 6.488], [9.864, 2.401, 6.232], [3.803, 8.062, 11.769], [4.021, 10.445, 8.428], [7.293, 3.114, 5.82], [2.915, 6.08, 5.295], [0.768, 2.352, 9.783], [3.371, 5.82, 8.451], [4.822, 3.277, 6.739], [7.117, 3.914, 8.849], [7.349, 9.162, 10.249], [1.555, 5.878, 6.185], [6.682, 6.045, 10.782], [3.652, 4.265, 8.868], [3.831, 10.454, 5.308], [1.917, 5.953, 7.766], [3.85, 1.557, 8.518], [6.113, 4.17, 6.267], [8.695, 7.431, 12.887], [5.216, 5.724, 11.369], [10.012, 6.527, 12.851], [1.738, 3.073, 10.793], [1.891, 1.73, 6.161], [5.171, 9.845, 7.447], [8.933, 8.94, 12.346], [8.015, 0.734, 6.977], [0.844, 2.901, 6.665], [0.435, 4.448, 18.94], [9.223, 9.119, 5.81], [2.683, 10.059, 7.593], [0.941, 3.118, 8.279], [0.673, 9.76, 9.339], [7.653, 7.982, 9.189], [2.395, 0.167, 6.106], [3.706, 6.33, 17.477], [4.641, 4.025, 13.818], [8.362, 2.306, 6.798], [1.054, 0.832, 9.243], [4.749, 7.971, 5.389], [0.517, 7.113, 5.927], [4.431, 6.442, 5.774], [8.999, 7.098, 9.352], [0.293, 8.938, 7.926], [9.781, 2.536, 10.532], [5.069, 9.499, 5.848], [5.575, 4.11, 16.465], [1.265, 9.797, 16.522], [9.421, 1.454, 15.299], [3.184, 9.695, 21.688], [4.301, 7.947, 21.977], [5.666, 0.944, 23.45], [0.792, 2.905, 18.546], [3.182, 6.2, 21.689], [4.299, 0.946, 21.975], [8.293, 6.98, 16.807], [0.883, 10.19, 18.497], [6.964, 9.689, 23.078], [3.184, 2.698, 21.687], [7.486, 9.564, 17.877], [8.434, 6.193, 21.689], [5.71, 2.69, 21.491], [8.109, 0.94, 23.5], [4.278, 1.565, 15.201], [8.536, 6.196, 18.549], [1.716, 9.694, 23.082], [3.872, 7.787, 16.175], [2.86, 4.448, 23.501], [5.646, 8.696, 15.969], [4.246, 4.358, 19.759], [8.108, 4.438, 23.499], [4.298, 4.448, 21.975], [8.113, 7.942, 23.506], [6.961, 2.689, 23.076], [3.901, 3.312, 15.844], [1.693, 7.646, 19.291], [0.907, 0.885, 15.424], [1.713, 2.696, 23.077], [7.685, 8.815, 15.99], [0.417, 4.446, 23.451], [8.435, 9.689, 21.688], [2.477, 9.446, 19.542], [8.066, 7.539, 14.342], [9.553, 7.941, 21.98], [9.549, 4.441, 21.976], [0.464, 9.684, 21.498], [6.964, 6.19, 23.078], [9.193, 0.874, 19.864], [3.148, 6.361, 19.389], [2.865, 7.948, 23.508], [9.336, 9.78, 18.66], [6.576, 6.057, 18.943], [9.035, 1.35, 17.307], [9.848, 9.211, 16.584], [5.712, 9.688, 21.494], [5.672, 7.942, 23.451], [8.617, 2.535, 18.812], [2.0, 8.23, 15.502], [5.667, 4.444, 23.449], [1.713, 6.196, 23.081], [9.222, 3.326, 15.186], [0.46, 2.69, 21.493], [6.646, 2.402, 18.898], [2.691, 2.8, 19.467], [5.711, 6.191, 21.493], [7.978, 4.271, 17.829], [0.461, 6.19, 21.495], [9.538, 4.357, 19.815], [9.18, 7.968, 19.574], [2.859, 0.947, 23.5], [8.433, 2.689, 21.685], [0.03, 5.552, 17.861], [0.422, 7.941, 23.456], [0.418, 0.946, 23.451], [9.772, 9.837, 10.076], [5.957, 4.245, 18.414], [4.126, 8.095, 19.865], [9.549, 0.94, 21.976], [7.82, 3.132, 12.487], [1.974, 1.956, 13.217], [2.412, 4.487, 14.833], [0.228, 6.221, 15.459], [6.576, 8.295, 19.769], [7.8, 10.669, 14.984], [5.906, 1.154, 13.3], [0.308, 5.48, 10.79], [3.405, 0.907, 19.787], [5.312, 0.501, 17.656], [9.051, 6.096, 7.427], [7.288, 4.824, 14.68], [4.145, 6.556, 14.556], [1.818, 4.78, 19.705], [3.585, 2.787, 17.725]]}, "run_times": ["melt and quench of 2 cells with the learned potential PET-MAD, 64 runs (159 atoms): 2,078 to 5,082 s each on 4 vCPUs (AMD EPYC, Intel Xeon).", "r²SCAN relaxation, 126 runs (159 atoms): 127 to 819 s each on 16 vCPUs (AMD EPYC, Intel Xeon).", "HSE06 single point, 4 runs (159 atoms): 568 to 1,014 s each on 16 vCPUs (AMD EPYC, Intel Xeon)."]}